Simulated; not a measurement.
{"formula": "RbI", "space_group": "Fm-3m", "property": "sound speeds, the Debye temperature, and rough estimates of the thermal conductivity", "method": {"name": "Christoffel's equation for sound, starting from the crystal as relaxed in vdW-DF3-opt2", "program": "VASP 6.6.1", "run_in": "vdW-DF3-opt2", "by_quantity": ["Debye temperature, longitudinal speed of sound, transverse speed of sound: vdW-DF3-opt2, from the elastic constants"], "in_general": "The elastic constants, from strained cells in the ground state's own method, give the speeds and the Debye temperature. Cahill's model gives the conductivity of a glass, and Slack's formula a rough one for the crystal, with no scattering calculated and the anharmonicity guessed from Poisson's ratio. In our test on 51 measured crystals, with r²SCAN's elastic constants, Slack's was typically off by a factor of 2.6, either way. The ground state's own program gives the stresses. Our own scripts fit the elastic constants to them, and apply the published formulas."}, "structure": {"cell": {"a": 7.277}, "sites": [["Rb", "4a", 0, 0, 0], ["I", "4b", 0.5, 0.5, 0.5]], "relaxed_in": "vdW-DF3-opt2", "starting_structure": "a measured one from the Crystallography Open Database"}, "values": {"longitudinal_sound_speed_of_a_polycrystal_in_km/s": 2.35, "shear_sound_speed_of_a_polycrystal_in_km/s": 1.27, "Debye_mean_of_the_sound_speeds_in_km/s": 1.29, "highest_sound_speed_in_any_direction_in_km/s": 3.01, "lowest_sound_speed_in_any_direction_in_km/s": 0.85, "acoustic_impedance_of_a_polycrystal_in_MRayl": 8.6, "Debye_temperature_from_the_elastic_constants_in_K": 105, "least_lattice_thermal_conductivity_at_300_K_by_Cahill's_model_in_W/(m_K)": 0.2, "lattice_thermal_conductivity_at_300_K_by_Slack's_formula_in_W/(m_K)": 1.0}, "notes_on_the_results": {"notes": ["Sound, from the elastic constants by VASP's vdW-DF3-opt2: in a polycrystal 2.35 km/s lengthwise and 1.27 in shear, from a bulk modulus of 12.4 GPa, a shear modulus of 5.9 GPa and a density of 3.66 g/cm³. Its acoustic impedance is 8.6 MRayl.", "The three waves' speeds in km/s are 3.01, 0.85 and 0.85 along a. Over all directions they range from 0.85 to 3.01.", "Debye temperature: 105 K, from a mean speed of 1.29 km/s, which is over the single crystal's directions and weights the slowest waves most.", "Cahill's model gives 0.20 W/(m K) at 300 K for the conductivity that its lattice would have as a glass, which is roughly the least that it could have.", "Slack's formula gives 0.97 W/(m K) at 300 K, for 2 atoms in the primitive cell and a Grüneisen parameter of 1.75, which is only guessed from Poisson's ratio, 0.30. No scattering of phonons was calculated."]}, "run_times": {"this_calculation": ["The learned potential PET-OMat, finite-difference Hessian to precondition DFT's relaxation, 2 runs (2 atoms): 1 s each on 4 vCPUs (AMD EPYC).", "VASP, vdW-DF3-opt2 relaxation in a fixed cell for the elastic constants, 2 runs (2 atoms, 6×6×6 k-mesh, 1 step): 16 to 20 s each on 16 vCPUs.", "Together these used 9.7 vCPU-minutes."]}}